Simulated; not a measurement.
{"reaction": "Pt(CO)3(py) → Pt(CO)3 + pyridine", "what": "Loss of py from tricarbonyl(pyridine)platinum as a neutral molecule, in the gas", "ligands": {"CO": "carbonyl", "py": "pyridine"}, "about": "Each species is calculated as one uncharged molecule in vacuum, in its lowest form found, whatever its form in a real solid, liquid or vapour. Molecules are chosen to fill series, and some have never been made.", "series": ["Loss of L from Pt(CO)3L as a neutral molecule, in the gas"], "method": {"program": "The DFT code, in Gaussian basis sets, with all electrons and scalar relativity (X2C).", "structures": "Shapes, conformers and spins were searched with the learned potential OrbMol-v2. The lowest few of each spin were then relaxed in PBE0-D3(BJ), which also gave the harmonic vibrations. That used x2c-TZVPPall on C and H, and the energies' basis on other atoms.", "energies": "Single points on those structures, each with a search for lower electronic states, in x2c-TZVPPall (quadruple zeta from K on) with added diffuse functions, and with no counterpoise correction. Open shells are unrestricted, and so is a singlet where that lowers it. Each species has the spin that is lowest in ωB97M-V, which is the main method. ωB97M(2) is a double hybrid.", "CCSD(T)": "On restricted Hartree–Fock orbitals, in x2c-TZVPPall, plus MP2's change on going to x2c-QZVPPall with added diffuse functions. Hf to Hg instead have cc-pwCVTZ-PP and cc-pwCVQZ-PP, with core potentials. The valence is correlated, with any shells just under it, and the rest is frozen. It isn't extrapolated to a complete basis.", "thermal_terms": "An ideal gas at 1 bar, of rigid rotors with PBE0-D3(BJ)'s unscaled harmonic vibrations. The entropy of modes under about 100 cm⁻¹ is damped by Grimme's formula. Only one conformer counts, so entropies and free energies of floppy molecules are rough. All the methods share these terms, and the spin–orbit shift.", "charges_and_bond_orders": "Intrinsic charges and spin populations come from the DFT code's own form of intrinsic atomic orbitals, and bond orders are Wiberg–Mayer indices in similar orbitals.", "spin_orbit_coupling": "Its shift is that of self-consistent two-component PBE0, in a triple-zeta basis with spin–orbit core potentials on heavy atoms. A light degenerate radical has its first-order lowering instead, and a free F, Cl or Br atom has its hydride's shift plus that lowering (an atom's from the DFT code's built-in PBE atom)."}, "check_against_measurements": "This reaction counts as unchecked, as the check had too few cases like it. On 25 measured binding enthalpies of neutral ligands (mostly CO on transition metals, and amines and ethers on group 13), ωB97M-V is off by a mean of 13 kJ/mol (12%), and misses the marks that were set beforehand.", "check_of_the_search": "Of 139 random reactions that were searched again, with 2.5 times the effort and other random starts, 0 of 263 species and 2 of 32 saddles came out over 4 kJ/mol lower. The largest fall in a barrier was 41 kJ/mol (13%). The reaction enthalpies moved by a mean of 0.1 kJ/mol (0.04%). That leaves out 1 whose repeat hadn't ended.", "products_less_reactants": {"enthalpy_at_298_K_kJ_per_mol": {"ωB97M-V": 20.3, "PBE0-D3(BJ)": 25.6, "r²SCAN-D4": 32.8, "ωB97M(2)": 31.8, "CCSD(T)": 24.5}, "agreement": "The 5 values agree on its sign. They span 12 kJ/mol, or 61% of ωB97M-V's.", "its_parts_kJ_per_mol": {"ωB97M-V electronic energy": 25.4, "spin–orbit shift": 0.9, "PBE0-D3(BJ) zero-point energy": -3.4, "heating to 298 K": -2.5}, "PBE0-D3(BJ)_entropy_at_298_K_J_per_mol_K": 138, "ωB97M-V_Gibbs_energy_at_1_bar_kJ_per_mol": {"298 K": -21, "500 K": -52, "700 K": -84}, "D3(BJ)_dispersion's_part_of_PBE0's_value_kJ_per_mol": 15.2}, "the_broken_bond_in_PBE0-D3(BJ)": {"ligand": "py", "distances_Å": {"Pt–N": 2.458}, "bond_order": 0.11, "relaxed_force_constant_N_per_m": 22, "ligand's_intrinsic_charge_e": 0.08, "ligand's_Bader_charge_e": 0.11, "electronic_energy_to_part_the_unrelaxed_fragments_kJ_per_mol": 54, "their_relaxation_afterwards_kJ_per_mol": {"the rest": -22, "the ligand": 0}}, "ceilings_on_the_rate": {"method": "A rough ceiling, as no path was searched: the equilibrium constant, times the rate at which the two products would rejoin if every collision of hard spheres 5 Å across did so, and at most kT/h. A barrier to rejoining, a change of spin or the need to line up makes the real rate lower, perhaps by powers of ten. It's the forward rate alone, in the high-pressure limit, so a small molecule at a reactor's pressure can be far slower, and a surface far faster. The rates aren't checked against measurements, and an error of 10 kJ/mol changes one 8-fold at 300 °C. The methods share their entropies, whose error can be tenfold too, and isn't in the spread.", "200 °C": "In every method it's at the cap that kT/h sets, 10^13.0 per s, so the energies don't limit it.", "300 °C": "In every method it's at the cap that kT/h sets, 10^13.1 per s, so the energies don't limit it.", "400 °C": "In every method it's at the cap that kT/h sets, 10^13.1 per s, so the energies don't limit it."}, "species": [{"species": "Pt(CO)3(py)", "name": "tricarbonyl(pyridine)platinum", "formula": "C8H5NO3Pt", "spin": "singlet", "starts_relaxed": {"by the learned potential": 24, "by DFT, until clearly higher": 1}, "in_PBE0-D3(BJ)": {"bonds_to_the_centre": [{"ligand": "CO", "count": 3, "distances_Å": {"Pt–C": 1.911}, "bond_order": 0.81, "relaxed_force_constant_N_per_m": 252, "ligand's_intrinsic_charge_e": -0.26}, {"ligand": "py", "count": 1, "distances_Å": {"Pt–N": 2.458}, "bond_order": 0.11, "relaxed_force_constant_N_per_m": 22, "ligand's_intrinsic_charge_e": 0.08}], "angles_degrees": {"C–Pt–C": [115, 116, 117], "C–Pt–N": [101, 103]}, "centre's_charge_e": {"intrinsic": 0.68, "Bader": 0.33}, "dipole_moment_D": 6.18, "highest_filled_level_eV": -6.77, "orbital_gap_eV": 5.09, "zero_point_energy_kJ_per_mol": 298.9, "entropy_at_298_K_J_per_mol_K": 513, "strongest_harmonic_infrared_bands_[cm⁻¹,km/mol]": [[401, 111], [719, 50], [1663, 29], [2098, 2525], [2157, 229]], "atoms_Å": "Pt 0.000 0.000 0.000; C 1.757 0.240 -0.713; O 2.763 0.450 -1.208; C -1.220 -0.955 -1.123; O -1.945 -1.443 -1.855; C -0.708 1.476 0.995; O -1.135 2.406 1.496; C 1.578 -1.967 2.209; C 1.806 -2.876 3.228; C 0.718 -3.461 3.853; C -0.555 -3.112 3.434; C -0.688 -2.193 2.408; N 0.356 -1.630 1.804; H 2.403 -1.487 1.696; H 2.821 -3.115 3.519; H 0.860 -4.176 4.654; H -1.437 -3.541 3.892; H -1.665 -1.892 2.050"}}, {"species": "Pt(CO)3", "name": "tricarbonylplatinum", "formula": "C3O3Pt", "spin": "singlet", "starts_relaxed": {"by the learned potential": 16, "by DFT, until clearly higher": 4}, "in_PBE0-D3(BJ)": {"bonds_to_the_centre": [{"ligand": "CO", "count": 3, "distances_Å": {"Pt–C": 1.922}, "bond_order": 0.76, "relaxed_force_constant_N_per_m": 251, "ligand's_intrinsic_charge_e": -0.17}], "angles_degrees": {"C–Pt–C": [120]}, "centre's_charge_e": {"intrinsic": 0.5, "Bader": 0.29}, "dipole_moment_D": 0.0, "highest_filled_level_eV": -7.8, "orbital_gap_eV": 4.86, "zero_point_energy_kJ_per_mol": 61.3, "entropy_at_298_K_J_per_mol_K": 369, "strongest_harmonic_infrared_bands_[cm⁻¹,km/mol]": [[377, 198], [469, 6], [523, 27], [2130, 2615]], "atoms_Å": "Pt 0.000 0.000 0.000; C 0.882 -1.120 -1.288; O 1.405 -1.782 -2.048; C 0.048 1.911 -0.196; O 0.077 3.040 -0.310; C -0.927 -0.791 1.485; O -1.476 -1.261 2.361"}}, {"species": "pyridine", "name": "pyridine", "formula": "C5H5N", "smiles": "c1ccncc1", "spin": "singlet"}], "run_times": ["search over shapes, conformers and spins, with the learned potential OrbMol-v2, 3 runs (7 to 18 atoms): 12 to 88 s each on 4 vCPUs (AMD EPYC).", "PBE0-D3(BJ) relaxations and vibrations, in the DFT code (18 atoms): 1,010 s on 8 vCPUs (Intel Xeon).", "single points in four functionals, with PBE0's charges and bond orders, in the DFT code (18 atoms): 253 s on 8 vCPUs (AMD EPYC).", "PBE0-D3(BJ) relaxations and vibrations, in the DFT code, 2 runs (7 to 11 atoms): 23 to 726 s each on 4 vCPUs (AMD EPYC).", "single points in four functionals, with PBE0's charges and bond orders, in the DFT code, 2 runs (7 to 11 atoms): 44 to 111 s each on 4 vCPUs (AMD EPYC).", "PBE0 single points without and with spin–orbit coupling, in the DFT code (18 atoms): 31 s on 8 vCPUs (AMD EPYC).", "CCSD(T) in a triple-zeta basis, and MP2 in a quadruple-zeta one, in the DFT code (18 atoms): 36 s on one H200.", "PBE0 single points without and with spin–orbit coupling, in the DFT code, 2 runs (7 to 11 atoms): 5 to 13 s each on 4 vCPUs (AMD EPYC).", "CCSD(T) in a triple-zeta basis, and MP2 in a quadruple-zeta one, in the DFT code, 2 runs (7 to 11 atoms): 17 to 72 s each on 16 vCPUs (AMD EPYC).", "PBE0-D3(BJ) single points of the two unrelaxed fragments, in the DFT code (7 atoms): 18 s on 8 vCPUs (AMD EPYC)."]}